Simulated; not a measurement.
{"fragment": "Al(CH3)F", "formula": "AlCH3F", "face": "Mo(321)", "about": "Part of a network of reactions for the thermal atomic layer deposition of Mo on itself. The slab was cut from the crystal at rev-vdW-DF2's lattice (a = 3.149 Å), and is 8.2 Å thick, with its lowest 45% of atoms held. It has narrow (110) terraces, between close-packed steps. In rev-vdW-DF2's tests of this slab with Cl, CO and an adatom, a finer k-mesh than the energies' moved an energy of adsorption by up to 0.02 eV (0.9%), a wider cell (where the site was the same) by 0.010 eV (0.5%), and more held layers by 0.007 eV (0.4%), where the percentages are of those energies' mean size.", "method": "Plane-wave PAW DFT. rev-vdW-DF2 made the structures and vibrations, from starts that learned potentials proposed, and r²SCAN+rVV10, optB88-vdW and RPBE are single points on those structures. optB88-vdW is close kin to rev-vdW-DF2, so their agreement shows little, and RPBE has no dispersion, so it binds large fragments too weakly. A star marks what is adsorbed. Each fragment is alone in its cell on a clean face, where a film that grows is crowded and rough. Energies are electronic, with no zero-point energy unless they say so. The slab is Mo66, with its lowest 30 atoms held, in a cell of 1.11 nm² by 25 Å, with a dipole correction. Its k-mesh is 2×2 shifted for structures and 3×3 for energies, which are extrapolated from a Gaussian smearing of 0.2 eV. Each energy had a search for lower electronic states. rev-vdW-DF2's also tested for a magnet, and the other methods have spin only where it found one. Free molecules and solids were relaxed in rev-vdW-DF2 too, in cells and meshes of their own, and each method has one cutoff for them and the slab. Atoms count as bonded within 1.22 times the sum of their covalent radii plus 0.1 Å, and hollows of different stacking aren't told apart. Wavenumbers are with the slab held still, so by the reduced mass the stretch of a bond to one of its atoms is too low, by up to about half where that atom is much the lighter.", "search": "The learned potential PET-MAD relaxed 112 starts, which were made by docking it at random sites. It then tried 64 changes to the lowest. Another learned potential relaxed 144 more starts. DFT relaxed 5 of the proposed structures.", "known_errors": ["Against 9 binding energies of H, O and small molecules on Ru, Rh and Ir, derived from measurements, the mean absolute error was 0.33 eV (29% of the mean size) in rev-vdW-DF2, 0.49 (43%) in r²SCAN+rVV10, 0.33 (29%) in optB88-vdW and 0.29 (25%) in RPBE. In rev-vdW-DF2, all of them were too strong. RPBE's error is mostly that of NH₃ and two alkanes, which it binds too weakly or not at all. In rev-vdW-DF2, 7 differences between them of over 0.2 eV (0.61 on average) were 25% off, and 100% had the right sign. So rev-vdW-DF2 missed our pass mark (0.2 eV and 25%, with differences under 50% off and 85% right in sign). Trends between faces are barely tested. No measured case had a halogen, a precursor or a large ligand, or was on Mo or a compound.", "In all 26 whole reactions that were checked against tabulated enthalpies (of metal halides, carbonyls and RuO₄), all four methods put the way from the gaseous precursor to the film too far uphill, by a mean 1.6 to 1.9 eV a molecule (47% to 57% of the mean size). Their spread doesn't show this error, and how it's shared among the steps is unknown.", "A random 75 early fragments were searched again, about three times as hard and from another seed. In rev-vdW-DF2 that found a state over 0.1 eV lower (3% of a mean formation energy) in 6 of them, by at most 0.8 eV. The larger ones among them had had about 50 to 65 starts on PET-MAD, where later ones have 112."], "first_starts_that_became_something_else_on_PET-MAD": {"AlF* + CH3*": 18}, "formation_energy_eV": {"reaction": "Al(solid) + CH4(g) + HF(g) → Al(CH3)F* + H2(g)", "rev-vdW-DF2": -2.76, "r²SCAN+rVV10": -3.0, "optB88-vdW": -2.89, "RPBE": -2.06, "range": "0.94 eV, 35% of their mean size (0.24 eV without RPBE)", "signs": "agree"}, "in_rev-vdW-DF2": {"bonded": "Al to 6 Mo; C to 1 Mo", "bonds_to_the_slab_Å": {"Al1–Mo(s)": [2.67, 2.69, 2.83, 3.02, 3.18, 3.24], "C2–Mo(s)": [2.29]}, "own_bonds_Å": {"Al1–C2": 2.23, "C2–H3": 1.1, "C2–H4": 1.1, "C2–H5": 1.12, "Al1–F6": 1.69}, "bader_charge_e": 0.02, "bader_charges_e": {"Al1": 1.5, "C2": -0.66, "H3": 0.03, "H4": 0.03, "H5": 0.0, "F6": -0.89}, "work_function_eV": {"clean": 4.45, "with_it": 4.62}, "d_band_centre_of_the_bonded_atoms_when_clean_eV": -0.2, "largest_move_of_a_slab_atom_Å": 0.13, "wavenumbers_cm-1": "51 81 91 145 169 182 216 283 411 589 612 744 1194 1320 1394 2790 2946 2988", "poses_and_their_eV_above_it_on_the_structures_mesh": [["Al to 6 Mo; C to 1 Mo", 0.0], ["Al to 6 Mo; F to 2 Mo", 0.08], ["Al to 6 Mo; F to 1 Mo", 0.11]], "structure_Å": "Al1 0.00 0.00 1.00; C2 -0.77 -1.66 2.28; H3 0.16 -1.88 2.84; H4 -1.34 -0.93 2.88; H5 -1.39 -2.59 2.30; F6 0.37 0.91 2.37; Mo(s) -0.96 0.34 -1.47; Mo(s) 1.06 -1.53 -1.38; Mo(s) 2.04 0.89 -0.75; Mo(s) 0.01 2.75 -0.72; Mo(s) -2.99 -0.43 -0.02; Mo(s) -0.92 -2.36 0.11"}, "run_times": ["a search for a fragment's poses with the learned potential PET-MAD (72 atoms): 641 s on 16 vCPUs (Intel Xeon).", "relaxations with a learned potential, and not DFT (72 atoms): 31 s on one shared H100.", "rev-vdW-DF2 relaxation of a slab, 6 runs (66 to 72 atoms): 29 to 563 s each on 16 vCPUs (AMD EPYC, Intel Xeon).", "rev-vdW-DF2 single point on a slab, with a search for lower electronic states, 4 runs (66 to 72 atoms): 16 to 1,090 s each on 16 vCPUs (AMD EPYC, Intel Xeon).", "r²SCAN+rVV10 single point on a slab, with a search for lower electronic states, 2 runs (66 to 72 atoms): 117 to 190 s each on 16 vCPUs (AMD EPYC).", "optB88-vdW single point on a slab, with a search for lower electronic states, 2 runs (66 to 72 atoms): 36 to 115 s each on 16 vCPUs (AMD EPYC, Intel Xeon).", "RPBE single point on a slab, with a search for lower electronic states, 2 runs (66 to 72 atoms): 34 to 75 s each on 16 vCPUs (AMD EPYC, Intel Xeon).", "rev-vdW-DF2 force constants of an adsorbate by finite differences in the DFT code (72 atoms): 833 s on 16 vCPUs (Intel Xeon)."]}